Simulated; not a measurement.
{"material": "amorphous SiO₂/largely crystalline HfO₂ with an oxide layer of 75% Y and 25% Mg", "family": "dipole layers between amorphous silica and largely crystalline hafnia", "design": {"dopant": "Mg", "codopant": "Y", "share": 75}, "added_cations_1e14_per_cm2": {"Mg": 1.81, "Y": 5.44}, "method": "Learned potentials made this structure. NEP89 quenched the two films, and PET-MAD relaxed them, and then, with every mass set to 25 u, melted the middle of the stack at 5000 K, held it at 3200 K for 4.5 ps, cooled it to 1400 K in 9 ps and then to 100 K, and relaxed it. r²SCAN at 500 eV (PAW, Γ point, dipole correction) then relaxed it for up to 12 steps, towards 0.12 eV/Å. Atoms tagged 0 stayed where the potentials put them, and those tagged 2 moved as one body. The undoped stacks' and crystalline oxides' values were calculated beforehand in the DFT code, with the same PAW files. A threshold shift is the vacuum step of a blank, which is the same stack with a layer of HfO₂, less this stack's.", "check_against_measurements": "This method missed its check: for six elements, differences between mean shifts were 0.32 V off, where 0.25 was allowed and predicting no change gives 0.44. That supports a large change's direction, and not its size. The other quantities are unchecked. Measured with Y alone, in other stacks: −0.14 V for 0.1 nm of its oxide, and −0.22 V for 0.7 nm (Zheng et al., IEEE Transactions on Electron Devices, 2022).", "limits": "There is no silicon channel, gate metal or fixed charge, and the layer was put at the interface by hand. The potentials have no explicit long-range electrostatics. PET-MAD's energies favour large dipoles more than r²SCAN's do, so it probably exaggerates differences between layers. The slab's free faces can set its gap. The melt's height is fixed by an assumed volume for each oxide, which the added thickness mostly repeats.", "note": "This is one small glass. Its step scatters from glass to glass by 0.6 to 1.2 V, depending on the layer, so only the mean of many is a prediction. A state's shares are as the DFT code divides it among the atoms, and another division would give other shares.", "zero_of_the_shifts": "The blank only adds HfO₂ to HfO₂, which should shift nothing, yet its vacuum step lies 0.26 ± 0.05 V from that of the stack with no layer, for an unknown cause. So the zero of these shifts is unsure by about that much, and those from the blank were mostly more negative than the measured ones.", "threshold_shift_of_all_cells_V": {"mean": -0.417, "standard_error": 0.074, "cells": 127, "mean_from_the_stack_with_no_layer": -0.151}, "r2SCAN": {"vacuum_step_hafnia_less_silica_eV": -0.527, "slab_gap_eV": 4.184, "highest_filled_state_shares": {"O": 0.95, "Si": 0.01, "Hf": 0.01, "Y": 0.02, "Mg": 0.0}, "lowest_empty_state_shares": {"O": 0.43, "Si": 0.0, "Hf": 0.57, "Y": 0.0, "Mg": 0.0}, "threshold_shift_V": -0.441, "largest_force_left_eV_per_angstrom": 0.138, "dopants": {"Mg": {"effective_coordination_number": 4.61, "oxygen_bond_angstrom": 2.059, "share_of_its_oxygens_on_Si": 0.67, "share_of_its_oxygens_on_Hf": 0.33}, "Y": {"effective_coordination_number": 5.21, "oxygen_bond_angstrom": 2.28, "share_of_its_oxygens_on_Si": 0.55, "share_of_its_oxygens_on_Hf": 0.52}}, "Si_O_Si_bridges": 40, "oxygens_on_one_Si": 16, "O_O_bonds": 0}, "structure_from_the_learned_potentials": {"cell_angstrom": [10.5, 10.5, 29.0], "elements": "O O O Si O O Si O O Si Si Si O O Si Si O Si O Si O Si Si Si O O Si O Si O O O Si Si O O Si O O Si O O Si O O O O O O O O O O Si O Si Si O O Si O O O O O O O O Si O O O O Hf Hf O O O O O O O O Hf Hf O O Hf O O O Hf O O O O Hf Hf O O O O Hf O Hf O O O Hf O Hf Hf O O O O O Hf Hf Hf O O O Hf Hf O O Hf O Hf O O O Hf O Hf O O O O Hf O Hf O O Y O O Mg O Y O O Y O Y O Y O Mg O Y O", "tags": "0110111100111100010000100000110111010111101111010000110011100111100010102121122122212112121111111122221112222122121112211221221112222211211222111111111111111111111", "positions_angstrom": [[9.99, 1.163, 5.435], [6.887, 1.028, 11.235], [4.906, 8.84, 16.919], [6.334, 0.602, 7.224], [10.458, 8.425, 9.35], [8.986, 9.031, 13.1], [1.05, 9.025, 15.316], [0.291, 9.37, 11.492], [8.33, 4.993, 7.927], [7.31, 4.896, 9.191], [10.487, 1.62, 9.301], [4.237, 8.656, 9.894], [8.144, 9.311, 10.663], [0.341, 2.67, 10.463], [10.016, 8.405, 7.815], [2.273, 7.023, 7.045], [2.165, 5.665, 6.147], [9.814, 5.328, 10.932], [5.89, 4.426, 8.511], [10.462, 2.546, 6.224], [2.137, 4.033, 8.216], [7.879, 7.685, 6.001], [4.11, 4.218, 11.824], [8.198, 4.75, 6.31], [9.816, 9.944, 7.314], [5.176, 10.099, 6.672], [4.969, 8.501, 6.894], [7.59, 0.715, 6.206], [5.941, 2.114, 12.156], [6.668, 6.142, 10.042], [8.616, 7.689, 7.439], [4.994, 3.019, 11.152], [0.204, 2.796, 12.108], [9.288, 8.52, 11.586], [2.608, 6.528, 8.57], [8.504, 4.53, 10.311], [9.007, 10.452, 5.989], [1.564, 2.185, 12.701], [3.04, 4.772, 10.695], [7.702, 0.273, 10.022], [5.292, 9.185, 14.37], [3.49, 7.952, 6.45], [5.904, 6.616, 11.393], [9.453, 6.892, 11.421], [9.007, 1.115, 9.678], [4.883, 9.938, 10.548], [8.546, 9.016, 5.238], [10.298, 4.424, 12.22], [6.987, 0.029, 8.59], [0.841, 7.789, 7.094], [8.214, 6.169, 5.468], [1.482, 3.083, 5.863], [4.568, 7.456, 10.954], [5.85, 8.448, 15.673], [6.249, 7.796, 6.156], [5.566, 3.624, 7.112], [2.109, 5.177, 9.4], [6.804, 7.489, 12.381], [1.045, 0.384, 9.417], [2.477, 4.132, 6.631], [10.492, 2.224, 7.806], [10.238, 3.89, 15.186], [2.581, 8.84, 9.9], [9.56, 1.913, 12.866], [5.204, 5.4, 12.259], [5.664, 2.043, 7.425], [4.088, 3.887, 6.484], [4.992, 8.235, 8.483], [1.093, 9.402, 10.036], [6.736, 4.058, 6.064], [0.581, 5.462, 9.906], [9.41, 3.754, 5.88], [3.592, 0.398, 21.748], [6.203, 0.392, 19.625], [2.179, 5.655, 22.233], [7.216, 9.155, 20.153], [1.888, 8.88, 19.91], [8.8, 2.156, 23.713], [8.802, 9.152, 23.714], [4.101, 7.108, 18.782], [1.064, 0.406, 21.948], [6.315, 3.907, 21.948], [0.742, 9.156, 23.76], [0.421, 4.022, 19.648], [10.096, 0.405, 23.34], [1.538, 3.868, 17.896], [9.964, 9.342, 15.76], [2.18, 9.155, 22.234], [4.678, 2.491, 16.064], [8.801, 5.657, 23.716], [6.986, 3.95, 15.581], [5.731, 3.742, 19.795], [9.834, 8.921, 18.821], [7.18, 7.135, 18.208], [9.6, 5.82, 19.487], [6.986, 2.202, 20.249], [5.952, 7.582, 19.646], [6.658, 2.42, 16.828], [8.843, 7.4, 21.756], [3.55, 9.153, 23.706], [8.844, 0.4, 21.757], [0.741, 2.156, 23.761], [0.422, 7.389, 19.547], [0.744, 7.516, 14.695], [3.274, 2.366, 17.603], [6.316, 0.408, 21.948], [3.59, 3.902, 21.75], [1.062, 3.905, 21.945], [4.843, 7.405, 23.335], [3.244, 5.382, 16.224], [7.432, 9.156, 22.241], [2.178, 2.156, 22.233], [9.534, 3.632, 18.18], [5.989, 2.155, 23.762], [1.905, 2.078, 16.078], [6.185, 6.865, 15.316], [2.057, 9.016, 16.574], [4.843, 0.404, 23.334], [10.096, 3.904, 23.339], [10.408, 2.574, 16.643], [6.44, 5.611, 20.197], [1.065, 7.404, 21.947], [6.316, 7.407, 21.95], [2.956, 5.622, 18.181], [4.843, 3.905, 23.334], [5.99, 5.655, 23.762], [1.726, 5.599, 20.079], [8.278, 5.505, 17.964], [8.52, 1.818, 15.968], [7.43, 2.156, 22.24], [3.548, 2.153, 23.704], [3.55, 5.656, 23.705], [0.743, 5.654, 23.76], [10.095, 7.404, 23.339], [10.208, 0.849, 17.79], [8.851, 9.939, 17.335], [3.592, 7.401, 21.749], [5.152, 1.878, 18.565], [1.322, 2.299, 20.129], [8.84, 3.904, 21.757], [7.431, 5.656, 22.242], [5.99, 9.157, 23.761], [3.357, 9.078, 18.115], [9.246, 6.209, 16.401], [7.265, 0.553, 17.937], [0.9, 5.675, 15.778], [2.757, 0.559, 18.34], [7.417, 9.009, 16.008], [10.41, 0.128, 13.154], [6.83, 3.978, 18.138], [8.576, 7.622, 14.807], [4.807, 9.462, 19.538], [1.466, 10.189, 14.252], [5.191, 4.855, 14.805], [4.963, 1.109, 12.995], [3.028, 1.653, 14.129], [3.961, 4.018, 18.844], [0.825, 0.286, 19.518], [3.669, 3.817, 13.346], [8.429, 3.03, 14.247], [1.251, 6.76, 17.846], [5.929, 9.58, 12.405], [6.829, 3.028, 13.095]]}, "structure_after_r2SCAN": {"cell_angstrom": [10.5, 10.5, 29.0], "elements": "O O O Si O O Si O O Si Si Si O O Si Si O Si O Si O Si Si Si O O Si O Si O O O Si Si O O Si O O Si O O Si O O O O O O O O O O Si O Si Si O O Si O O O O O O O O Si O O O O Hf Hf O O O O O O O O Hf Hf O O Hf O O O Hf O O O O Hf Hf O O O O Hf O Hf O O O Hf O Hf Hf O O O O O Hf Hf Hf O O O Hf Hf O O Hf O Hf O O O Hf O Hf O O O O Hf O Hf O O Y O O Mg O Y O O Y O Y O Y O Mg O Y O", "tags": "0110111100111100010000100000110111010111101111010000110011100111100010102121122122212112121111111122221112222122121112211221221112222211211222111111111111111111111", "positions_angstrom": [[9.99, 1.163, 5.435], [6.956, 1.001, 11.183], [4.844, 8.548, 16.689], [6.334, 0.602, 7.224], [10.487, 8.41, 9.339], [8.877, 9.115, 12.889], [0.943, 8.672, 14.915], [0.3, 9.387, 11.42], [8.33, 4.993, 7.927], [7.31, 4.896, 9.191], [10.541, 1.591, 9.276], [4.282, 8.692, 9.895], [8.14, 9.22, 10.488], [0.381, 2.69, 10.39], [10.016, 8.405, 7.815], [2.273, 7.023, 7.045], [2.165, 5.665, 6.147], [9.823, 5.324, 10.898], [5.89, 4.426, 8.511], [10.462, 2.546, 6.224], [2.137, 4.033, 8.216], [7.879, 7.685, 6.001], [4.099, 4.095, 11.66], [8.198, 4.75, 6.31], [9.816, 9.944, 7.314], [5.176, 10.099, 6.672], [4.969, 8.501, 6.894], [7.59, 0.715, 6.206], [5.907, 2.025, 12.029], [6.684, 6.158, 10.014], [8.616, 7.689, 7.439], [4.997, 2.911, 10.97], [0.116, 2.745, 12.025], [9.315, 8.536, 11.443], [2.608, 6.528, 8.57], [8.497, 4.521, 10.313], [9.007, 10.452, 5.989], [1.362, 1.957, 12.664], [3.021, 4.74, 10.616], [7.752, 0.24, 9.98], [5.077, 8.951, 14.125], [3.49, 7.952, 6.45], [5.941, 6.539, 11.404], [9.469, 6.885, 11.396], [9.085, 1.041, 9.659], [4.89, 10.013, 10.484], [8.546, 9.016, 5.238], [10.331, 4.406, 12.168], [6.987, 0.029, 8.59], [0.841, 7.789, 7.094], [8.214, 6.169, 5.468], [1.482, 3.083, 5.863], [4.73, 7.574, 11.02], [5.657, 8.106, 15.367], [6.249, 7.796, 6.156], [5.566, 3.624, 7.112], [2.084, 5.18, 9.367], [6.904, 7.294, 12.435], [1.122, 0.368, 9.361], [2.477, 4.132, 6.631], [10.492, 2.224, 7.806], [10.134, 3.494, 14.854], [2.621, 8.796, 9.923], [9.369, 1.882, 12.596], [5.161, 5.288, 12.113], [5.664, 2.043, 7.425], [4.088, 3.887, 6.484], [4.992, 8.235, 8.483], [1.144, 9.394, 10.006], [6.736, 4.058, 6.064], [0.558, 5.478, 9.849], [9.41, 3.754, 5.88], [3.422, -0.095, 21.285], [5.986, -0.125, 19.212], [2.009, 5.162, 21.77], [7.033, 8.646, 19.651], [1.666, 8.389, 19.461], [8.63, 1.664, 23.249], [8.632, 8.659, 23.251], [3.869, 6.637, 18.298], [0.894, -0.087, 21.484], [6.145, 3.414, 21.485], [0.572, 8.663, 23.296], [0.14, 3.56, 19.236], [9.926, -0.088, 22.877], [1.294, 3.367, 17.509], [9.873, 8.99, 15.401], [2.01, 8.662, 21.77], [4.6, 2.179, 15.73], [8.631, 5.164, 23.252], [7.058, 3.809, 15.563], [5.457, 3.25, 19.438], [9.627, 8.473, 18.367], [6.919, 6.473, 17.734], [9.36, 5.338, 18.925], [6.762, 1.689, 19.823], [5.732, 7.061, 19.164], [6.535, 1.973, 16.535], [8.673, 6.907, 21.292], [3.38, 8.66, 23.243], [8.674, -0.092, 21.294], [0.572, 1.663, 23.298], [0.144, 6.878, 19.071], [0.578, 7.238, 14.162], [3.102, 1.915, 17.285], [6.146, -0.085, 21.484], [3.42, 3.409, 21.287], [0.892, 3.412, 21.482], [4.673, 6.912, 22.872], [3.004, 4.943, 15.81], [7.262, 8.663, 21.777], [2.008, 1.663, 21.769], [9.291, 3.151, 17.732], [5.82, 1.662, 23.298], [1.825, 1.661, 15.72], [5.782, 6.517, 15.019], [1.964, 8.486, 16.149], [4.673, -0.089, 22.87], [9.926, 3.412, 22.876], [10.328, 2.162, 16.29], [6.027, 5.145, 19.835], [0.895, 6.912, 21.484], [6.147, 6.914, 21.486], [2.691, 5.164, 17.753], [4.673, 3.412, 22.871], [5.82, 5.162, 23.299], [1.47, 5.122, 19.626], [8.041, 4.938, 17.22], [8.334, 1.456, 15.564], [7.26, 1.663, 21.776], [3.378, 1.66, 23.24], [3.38, 5.164, 23.241], [0.573, 5.161, 23.296], [9.926, 6.911, 22.876], [10.024, 0.437, 17.376], [8.682, 9.521, 16.925], [3.422, 6.908, 21.285], [4.919, 1.376, 18.195], [1.114, 1.829, 19.682], [8.671, 3.411, 21.294], [7.261, 5.163, 21.778], [5.82, 8.664, 23.298], [3.162, 8.628, 17.774], [9.086, 5.874, 15.786], [7.088, 0.145, 17.528], [0.745, 5.37, 15.247], [2.539, 0.095, 17.954], [7.27, 8.578, 15.598], [10.348, 0.164, 13.032], [6.628, 3.463, 17.885], [8.508, 7.36, 14.283], [4.569, 8.961, 19.238], [1.397, 9.921, 13.98], [5.072, 4.504, 14.636], [5.0, 0.962, 12.851], [3.002, 1.333, 13.887], [3.73, 3.575, 18.42], [0.609, -0.192, 19.107], [3.591, 3.582, 13.103], [8.313, 2.857, 14.079], [1.0, 6.28, 17.37], [5.966, 9.472, 12.317], [6.639, 3.019, 13.045]]}, "run_times": ["melt and quench of 2 cells with the learned potential PET-MAD, 64 runs (163 atoms): 2,088 to 6,359 s each on 4 vCPUs (AMD EPYC, Intel Xeon).", "r²SCAN relaxation, 127 runs (163 atoms): 118 to 863 s each on 16 vCPUs (AMD EPYC, Intel Xeon).", "HSE06 single point, 4 runs (163 atoms): 732 to 803 s each on 16 vCPUs (AMD EPYC, Intel Xeon)."]}